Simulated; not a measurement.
{"formula": "Pd5Cu2Au", "space_group": "I4/mmm", "property": "optical response and colour of a metal", "method": {"name": "r²SCAN", "program": "dft", "known_error": "In our tests on 21 metals, its reflectance near 633 nm missed the measured one by 4 percentage points in the median, but by 19 to 28 in copper, TiN and AuAl₂, and in an earlier test by 38 in VN."}, "notes": ["The spectrum is that of independent particles, without local fields or spin–orbit coupling. The free electrons' damping isn't calculated, but taken as 0.1 eV. The transitions between bands are smeared by 0.1 eV, and their lifetimes, which would smooth peaks and dips, are left out.", "A reflectance is a flat surface's at normal incidence, and the colour is that of its mirror reflection in daylight. They and ε are means over polarisations. The film is free-standing and has that mean ε, and the sunlight is AM1.5G. The sphere is far smaller than the wavelength, and a value for a range is a mean over photon energy.", "r²SCAN puts the filled d bands of Cu too high, so any transitions from them begin too low, in a true metal by some tenths of an eV.", "The lowest plasmon is taken as the first energy at which ε₁ rises through zero with an ε₂ under 2, or under 5 if that zero is sharp."], "structure": {"cell": {"a": 5.441, "c": 7.813}, "sites": [["Pd", "2a", 0, 0, 0], ["Pd", "8f", 0.25, 0.25, 0.25], ["Cu", "4c", 0, 0.5, 0], ["Au", "2b", 0, 0, 0.5]], "relaxed_in": "r²SCAN", "starting_structure": "a calculated one from the Alexandria database"}, "values": {"unscreened_plasma_energy_of_free_electrons_eV": 5.88, "least_unscreened_plasma_energy_over_polarisations_eV": 5.74, "polarisation_of_plasmon_and_onset": "none, as they are those of the mean ε", "lowest_plasmon_eV": null, "interband_onset_eV": null, "reflectance_percent": {"450 nm": 61, "550 nm": 65, "633 nm": 68, "650 nm": 68}, "permittivity_at_633_nm": {"ε1": -12, "ε2": 17}, "interband_ε2": {"0.5 eV": 58, "0.75 eV": 37, "1 eV": 31, "1.25 eV": 26, "1.5 eV": 24, "2 eV": 17, "3 eV": 9.1, "5 eV": 5.2}, "plasmonic_quality_−ε1/ε2_at_633_nm": 0.7, "colour_CIELAB": {"L*": 85, "a*": 0, "b*": 4, "C*": 4}, "sunlight_absorbed_by_an_opaque_piece_percent": 29, "daylight_through_a_10_nm_film_percent": 26, "width_of_hyperbolic_range_eV": 0.0, "absorption_of_a_small_sphere_in_water_um2_per_um3": {"400 to 700 nm": 19, "700 to 1350 nm": 3.9}, "mean_interband_ε2_from_800_to_2500_nm": 33}, "ground_state": {"method": "r²SCAN", "program": "dft", "energy_above_hull_meV_per_atom": 19, "magnetic_order": "none"}, "notes_on_the_results": {"notes": ["The free electrons' plasma energy is 5.88 eV (6.0 across c and 5.7 along c). The mean ε₁ first rises through zero at 7.32 eV, but with an ε₂ of 2.5 that is too damped to count as a plasmon. With such a loss a zero counts only if its width is under a fifth of its energy, and this one's width is 6.92 eV. The mean ε has no plasmon up to 24 eV.", "The mean ε₂ of the transitions between bands is already over 1 at 0.3 eV, the lowest energy that is looked at, so no onset is given.", "The absorption of a small sphere of it in water has no strong, clear peak between 0.5 and 5 eV, but rises to 90 μm² per μm³ by 5 eV. The sphere's plasmon needs ε₁ near −3.5 and a small ε₂.", "From 7.29 eV to 7.37 eV, ε₁ is negative for one polarisation and positive for another. But to count as hyperbolic it has to be larger in size than ε₂ in both, and no such range is 0.05 eV wide. Within that stretch it comes nearest at 7.33 eV, where ε is 0.03 + 2.5i across c and −0.04 + 2.5i along c."]}, "run_times": {"this_property": ["r²SCAN single point with independent-particle optics (8 atoms, 8×8×8 k-mesh, 137 bands, k·p interpolation between the k-points): 2.1 min on 4 vCPUs (Intel Xeon)."]}}